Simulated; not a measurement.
{"formula": "MgBeSn2As4", "space_group": "I-4", "property": "point defect", "of": {"defect": "Sn vacancy", "site": ["Sn", "2d", 0, 0.5, 0.75]}, "method": {"name": "r²SCAN+rVV10 supercell at one k-point, searched from several starting structures in PBEsol, corrected for its size, and set against HSE06's band edges", "program": "VASP 6.6.1, with our DFT code for the band edges and the permittivity, and pydefect 0.10.1 for the correction"}, "notes": ["Charges from +2 to −4 were calculated, in a supercell of 48 atoms whose images lie 10.9 Å apart. There, at one mean-value k-point, away from Γ, VASP relaxed 39 defect structures with PBEsol, and then, with r²SCAN+rVV10, the best at each charge that the defect held. A relaxation stops, often at its first step in the second functional, once it is predicted to gain under 4 meV more in the first or 8 meV in the second, and that gain is counted. One that runs out of steps may have up to 50 meV left. The size correction (after Kumagai and Oba) uses a static permittivity of 13.0 to 13.3 by axis. Of two sites it is on the one that is lowest at a charge of −4, by 0.39 eV in PBEsol. Its other charges were started only there, and on another site its levels may differ.", "At a charge of −2 or above, the vacancy's holes can bond the anions around it in many ways. So further starting structures brought those anions together, or moved one towards the empty site. The most promising new structures, if any, were also relaxed in r²SCAN+rVV10, and count where it finds them clearly lower. A still lower one isn't ruled out.", "The remaining notes are on the crystal's structure and ground state.", "With spin–orbit coupling a gap in r²SCAN+rVV10 is usually too narrow, so it needn't be nearer the real one than the gap without."], "caution": "Some of these results are doubtful; see the notes after them.", "values": {"host_band_gap_eV": 1.27, "stable_charges": [0], "further_charges_may_be_stable": true, "transition_levels": [], "formation_energy_with_fermi_level_at_valence_band_top_eV": {"+2": 1.97, "+1": 2.09, "0": 1.73, "-1": 3.23, "-2": 4.77, "-3": 5.99, "-4": 7.42}, "formation_energy_with_fermi_level_in_mid_gap_eV": 1.73, "growth_for_these_energies": {"favours_the_defect": "most", "chemical_potentials_from_elements_at_0_K_eV": {"Sn": -0.22}, "in_equilibrium_with": ["the phases into which the crystal would decompose, in its place", "solid MgSnAs₂ from the Materials Project", "solid Mg₃As₂ from the Materials Project", "solid MgAs₄ from the Materials Project"]}, "opposite_growth": {"chemical_potentials_from_elements_at_0_K_eV": {"Sn": 0.0}, "in_equilibrium_with": ["the phases into which the crystal would decompose, in its place", "elemental Sn"], "adds_to_formation_energy_eV": 0.22}}, "structure": {"cell": {"a": 5.787, "c": 11.729}, "sites": [["Mg", "2a", 0, 0, 0], ["Be", "2c", 0, 0.5, 0.25], ["Sn", "2b", 0, 0, 0.5], ["Sn", "2d", 0, 0.5, 0.75], ["As", "8g", 0.2217, 0.273, 0.1341]], "relaxed_in": "r²SCAN+rVV10", "starting_structure": "a calculated one from the Open Quantum Materials Database"}, "ground_state": {"method": "r²SCAN+rVV10", "program": "our DFT code", "energy_above_hull_meV_per_atom": 23, "magnetic_order": "none"}, "notes_on_the_results": {"notes": ["Aligned by the mean electrostatic potential, HSE06's valence-band top lies 0.18 eV below r²SCAN+rVV10's, and its conduction-band bottom 0.17 eV above r²SCAN+rVV10's, whose gap is 0.91 eV with the supercell's settings. These values leave out spin–orbit coupling, which narrows the ground state's gap by 0.10 eV. Unless it is said below, a deep level stays put while those edges move, so its depth changes by that edge's shift.", "The defect is neutral at every Fermi level, with no level in the gap. No positive state was found to be stable in the gap (though the crossing (+2/0) lies only 0.12 eV inside the valence band). No negative state was found to be stable in the gap (though the crossing (0/−1) lies only 0.23 eV inside the conduction band).", "At a charge of 0, one As atom nearby moves 2.6 Å, into the empty site, and then has 3 As at 2.48 to 2.53 Å.", "At a charge of +2 it or the atoms near it can rearrange, but the best such structure that was found misses being stable by 0.24 eV where it comes nearest: one As atom nearby moves 2.5 Å, into the empty site, and then has 3 As at 2.47 to 2.51 Å.", "These energies put the crystal 23 meV per atom above its competing phases of other formulas, which is within the functional's error, so it is taken as level with them, which narrows the chemical potentials' range or fixes them.", "With the Fermi level at the conduction-band bottom, Mg on Sn's site and a distant vacancy of Mg together cost 1.4 eV less, so there this vacancy may turn into such a pair.", "At a charge of +1 and −1, where it isn't stable, the last carriers may be the band's own, which only so small a cell holds near the defect. The size correction reaches 3.3 eV, so the energy at a charge of −3 and −4 is less sure. At a charge of 0 it has in effect become As on Sn's site beside a vacancy of As. No barrier to that change was calculated, so a plain vacancy may persist, with other levels. Only the nearest neighbours are listed, so longer bonds may be left out.", "The remaining notes are on the crystal's structure and ground state.", "At its size, the gap in r²SCAN+rVV10 is typically 20 to 40% too narrow, by our tests, and can be under half the real one."], "on_the_method": {"known_error": "This sort of defect wasn't checked systematically, but donors' levels deeper than 0.1 eV were 0.4 eV from measured ones on average, and anion vacancies' 0.6 eV; formation energies were 0.5 eV off for Schottky and Frenkel pairs, nearly all in halides, and a like calculation of neutral oxygen vacancies was 0.8 eV off."}}, "run_times": {"this_property": ["Our DFT code, r²SCAN single point, 2 runs (8 atoms): 7 s (200 k-points) and 8 s (4×4×4 k-mesh) on 4 vCPUs.", "Our DFT code, r²SCAN single point with band energies, 2 runs (8 atoms, 128 k-points): 10 s (bands at 8 k-points) and 16 s (bands at 97 k-points) on 4 vCPUs.", "Our DFT code, HSE06 single point with band energies (8 atoms, 75 k-points, bands at 2 k-points): 49 s on 16 vCPUs (AMD EPYC).", "Our DFT code, r²SCAN single point with band energies (8 atoms, 5×5×5 k-mesh, bands at 4 k-points): 8 s on 4 vCPUs (Intel Xeon 6975P-C).", "Our DFT code, r²SCAN DFPT Γ-point phonons, permittivity and Born charges with their ground state (8 atoms, 128 k-points, 9×9×9 k-mesh for the density and further k-points of its own for the field's response): 9.2 min on 4 vCPUs (Intel Xeon Platinum 8259CL).", "pydefect, finite-size charge corrections, 36 runs: 2 to 4 s each on 4 vCPUs, summing to 83 s.", "Its runs, timed or not, include those on the perfect crystal, and any on an element, but not those behind its hull of competing phases."]}}